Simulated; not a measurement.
{"formula": "AuGaI4", "space_group": "I-4", "property": "refractive index and optical absorption", "method": {"name": "r²SCAN+rVV10 by independent particles, moved to HSE06's gap, without excitons, local fields, phonons or spin–orbit coupling", "program": "dft", "known_error": "In our tests on 54 crystals with direct gaps over 1.2 eV, it missed the refractive index measured below the gap by 3% on average, while Abbe numbers were about a quarter too high, and absorption near the edge was often only half the measured."}, "notes": ["The onsets share the error of HSE06's gap. In our tests on 31 oxides and halides of Zn, Cd, Ga, In, Ge, Sn or Sb, HSE06's gap was nearly always narrower than the measured one, by 0.55 eV on average.", "The remaining notes are on the crystal's structure and ground state.", "In our tests on compounds of Rh, Ir, Pd, Pt or Au with oxygen or a halogen, the gap in r²SCAN+rVV10 was typically 30 to 50% narrower than HSE06's, which may itself be too wide.", "With spin–orbit coupling a gap in r²SCAN+rVV10 is usually too narrow, so it needn't be nearer the real one than the gap without."], "caution": "Some of these results are doubtful; see the notes after them.", "values": {"refractive_index_at_long_wavelengths": 2.27, "electronic_permittivity": 5.14, "refractive_index_at_589_nm": 2.42, "refractive_index_at_589_nm_by_polarisation": {"across c": 2.41, "along c": 2.43}, "birefringence_at_long_wavelengths": 0.002, "birefringence_at_589_nm": 0.016, "abbe_number": 9.5, "onset_of_direct_absorption_at_1_per_μm_eV": 2.88, "onset_above_band_gap_eV": 0.02, "onset_of_direct_absorption_at_10_per_μm_eV": 3.23, "direct_absorption_at_589_nm_per_μm": 0, "efficiency_of_an_ideal_solar_cell_0.5_μm_thick_by_direct_absorption_percent": 5.9}, "structure": {"cell": {"a": 6.182, "c": 11.661}, "sites": [["Au", "2a", 0, 0, 0], ["Ga", "2c", 0, 0.5, 0.25], ["I", "8g", 0.2257, 0.238, 0.3727]], "relaxed_in": "r²SCAN+rVV10", "starting_structure": "a calculated one, made by putting other elements into a structure from the Materials Project or the Crystallography Open Database and relaxing it with the learned potential PET-OMat"}, "ground_state": {"method": "r²SCAN+rVV10", "program": "dft", "energy_above_hull_meV_per_atom": 28, "magnetic_order": "none"}, "notes_on_the_results": {"notes": ["Every transition is moved up by 0.65 eV, which makes the least direct gap 2.86 eV, as in HSE06. That is also its band gap.", "The transition across r²SCAN+rVV10's least direct gap, at Γ, is allowed: its Kane energy 2|p|²/m is 4.34 eV, as a mean over polarisations (4.1 across c and 4.8 along c). That is summed over the 3 transitions within about 0.03 eV of the lowest.", "The polarisations' onsets lie close together: their spread, from where one reaches 1 per μm to where all do, is 0.02 eV.", "Up to 10 eV, the mean ε₂, smoothed by 0.1 eV, has peaks of 3.4 at 3.4 eV, 6.7 at 4.4 eV, 5.8 at 6.0 eV and 8.2 at 7.7 eV.", "Sunlight (AM1.5G) offers 2.7 mA/cm² above the band gap of 2.86 eV, of which a film 500 nm thick on a mirror, with no reflection at its front, absorbs 2.5. With only the radiative loss of a perfect absorber with that gap, a film's efficiency would be 5.9%.", "Spin–orbit coupling, which is left out, narrows the least direct gap by 0.32 eV, and may move the onsets by as much. The Abbe number would be lower, with the edge so near to blue light. A solar cell's efficiency could be far from this one."]}, "run_times": {"this_property": ["HSE06 single point with band energies (6 atoms, 4×4×4 k-mesh, bands at 2 k-points): 25 s on 16 vCPUs (Intel Xeon).", "r²SCAN+rVV10 single point with independent-particle optics (6 atoms, 75 k-points, 89 bands, k·p interpolation between the k-points): 19 s on 4 vCPUs (AMD EPYC).", "r²SCAN+rVV10 single point with independent-particle optics (6 atoms, 75 k-points, 1 k-point for the optics, 14 empty bands): 40 s on 4 vCPUs (Intel Xeon).", "Together these used 11 vCPU-minutes."]}}